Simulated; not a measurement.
{"formula": "Ti2Co3Ge", "space_group": "P6_3/mmc", "property": "relaxed structure and formation energy", "method": {"name": "r²SCAN", "program": "dft", "known_error": "On magnetic metals in our tests, it missed measured formation enthalpies by 0.08 eV per atom and volumes by 2% on average. Its competing phases and elements may have used any of our builds. Put on one zero, their energies agreed within 0.13 meV per atom in nine of ten, but about one magnetic run in fifty ended in another state."}, "notes": ["A learned potential took the relaxation's first steps, and DFT finished it. No distortion of lower symmetry was looked for, except any that an order of spins or orbitals brings, so the crystal may be unstable against one.", "The hull is built from a list of measured and predicted phases of these elements, in the same method. Most of those were relaxed by a learned potential and then loosely by DFT, which in a few left the potential's cell as it was.", "In our tests the cohesive energies of 22 transition metals missed by 0.4 eV per atom on average, and a compound carries its elements' errors in proportion.", "The states at the Fermi level are averaged over about 0.1 eV.", "The formation energy is relative to ω-Ti (lower in r²SCAN than its usual form), ferromagnetic fcc Co (lower in r²SCAN than its usual form) and diamond Ge.", "r²SCAN puts the magnetic metals Cr, Fe and Co too low in energy beside many of their compounds, so one that has been made can seem unstable, most of all where that element is among its competing phases. In our tests, the formation energies of CoSb, Co₂P, Zr₂Co, HfCo₂, FeGe, FeSi and Cr₃Si lay about 0.1 to 0.2 eV per atom above measured ones, but those of Pt's alloys with Cr or Fe (CrPt₃, FePt, FePt₃ and Fe₃Pt) lay about as far below."], "caution": "Some of these results are doubtful; see the notes after them.", "values": {"formation_energy_eV_per_atom": -0.349, "energy_above_hull_meV_per_atom": 123, "cohesive_energy_eV_per_atom": 4.92, "band_gap_eV": 0.0, "states_at_fermi_level_per_eV_per_atom": 0.9, "unenhanced_sommerfeld_coefficient_mJ_per_K2_per_mol_of_atoms": 2.13, "density_g_per_cm3": 7.64, "volume_Å3_per_atom": 12.5, "magnetic_order": "ferrimagnetic", "kind_of_order_is_decided_in_this_method": false, "net_moment_μB_per_formula_unit": 0.55, "dimensions_of_bonding": 3, "is_polar": false, "nearest_neighbours_Å": {"Co–Co": 2.32, "Co–Ge": 2.36, "Ti–Co": 2.68}, "neighbours": {"Ti": "9 Co (3 at 2.68 and 6 at 2.79 Å), 4 Ti (1 at 2.81 and 3 at 2.93 Å) and 3 Ge at 2.82 Å", "Co": "4 Co (2 at 2.32 and 2 at 2.50 Å), 2 Ge at 2.36 Å and 6 Ti (2 at 2.68 and 4 at 2.79 Å) [icosahedron]", "Ge": "6 Co at 2.36 Å and 6 Ti at 2.82 Å [icosahedron]"}, "shortest_distances_of_other_pairs_Å": {"Ge–Ge": 3.73}, "lowest_mixture_of_other_formulas": [{"formula": "Co2TiGe", "space_group": "Fm-3m", "share_of_atoms": 0.667, "formation_energy_eV_per_atom": -0.504, "structure_is_from": "the Materials Project"}, {"formula": "TiCo", "space_group": "Pm-3m", "share_of_atoms": 0.333, "formation_energy_eV_per_atom": -0.408, "structure_is_from": "the Materials Project"}], "energy_above_that_mixture_meV_per_atom": 123}, "structure": {"cell": {"a": 4.819, "c": 7.459}, "sites": [["Ti", "4f", "1/3", "2/3", 0.062], ["Co", "6h", 0.827, 0.654, 0.25], ["Ge", "2a", 0, 0, 0]], "relaxed_in": "r²SCAN", "before_relaxation": {"source": "a calculated one from the Alexandria database", "space_group": "P6_3/mmc", "cell": {"a": 4.863, "c": 7.488}, "sites": [["Ti", "4f", "1/3", "2/3", 0.0605], ["Co", "6h", 0.8266, 0.6532, 0.25], ["Ge", "2a", 0, 0, 0]]}}, "notes_on_the_results": {"notes": ["Learned potentials relaxed some other structures of this formula and put them higher, and DFT didn't calculate them. The nearest is in space group P3m1, and is estimated to lie about 180 meV per atom higher.", "The relaxed crystal is itself among the listed phases, one from Alexandria.", "The magnetic order is undecided, since the lowest states are too close to rank with confidence. DFT often gives a metal weak moments that the real one lacks, so this one's may not be real."]}, "run_times": {"relaxation_and_ground_state": ["The learned potential PET-OMat, first guess at the structure, which DFT may not use (12 atoms): 11 s on 4 vCPUs (AMD EPYC).", "r²SCAN single point, 16 runs (12 atoms): from 10 s (384 k-points, light settings) to 84 s (384 k-points, spin-polarised, light settings) on 4 vCPUs (AMD EPYC), summing to 11 min.", "r²SCAN single point, 48 runs (spin-polarised): from 18 s to 1.7 min (both of those: 12 atoms, 384 k-points, light settings) on 16 vCPUs (AMD EPYC), summing to 34 min.", "r²SCAN relaxation, 4 runs (12 atoms, 320 k-points): from 8 s (6 steps) to 36 s (spin-polarised, 6 steps) on 16 vCPUs (AMD EPYC), summing to 83 s.", "r²SCAN single point, 3 runs (12 atoms, spin-polarised): from 84 s to 2.2 min (both of those: 384 k-points, light settings) on 16 vCPUs (AMD EPYC), summing to 5.1 min.", "r²SCAN single point with band energies (12 atoms, 700 k-points, bands at 138 k-points, spin-polarised): 24 s on 16 vCPUs (AMD EPYC).", "Together these used 12 vCPU-hours."]}}